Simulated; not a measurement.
{"formula": "Sr2FeO3", "space_group": "Immm", "property": "lattice thermal conductivity", "of": {"temperature_K": 600}, "method": {"name": "the phonons' Boltzmann equation with three-phonon, four-phonon and isotope scattering but none by spins, and wave-like tunnelling between branches, on forces from r²SCAN+U", "program": "The DFT code, phono3py 4.13 and FourPhonon 1.3, with our own scripts for the force constants", "known_error": "In our test of r²SCAN near 300 K on 7 crystals with such strongly damped phonons, it was typically a factor of 1.4 from the measured value, and mostly too low. None of those was a metal or a magnet, or held hydrogen."}, "notes": ["The crystal is taken as perfectly ordered, and any mixing of its elements on one kind of site, as in a solid solution, would usually lower the conductivity, and greatly if their masses differ widely.", "The conductivity is a mean over directions, for the perfect lattice as it is at 0 K, whether or not that survives to this temperature.", "The force constants were fitted to the forces in 76 randomly displaced supercells, with Born charges found by perturbation theory with PBEsol+U, on the crystal as relaxed in that, with a U of 3.5 eV on Fe.", "The strongest bonds set the cubic forces' share, which says little of a loosely held atom.", "The carriers' medians are weighted by the heat that each mode carries, and that of the free path needn't be the product of the other two. These medians follow whichever modes still carry the heat, so more scattering can raise them.", "Branches are counted from the lowest at each wavevector.", "The phonons' mesh has 1,950 wavevectors, and a listed mode's share of the heat is that of all its equivalent wavevectors together. The modes nearest Γ also stand for the longer waves that the mesh misses, so their shares, and those of the lowest frequencies, depend on the mesh.", "Tunnelling between branches is in the conductivity, and is left out of the shares of the heat and of the medians.", "The grains' walls are taken to scatter every phonon. The values by axis within one grain have the bulk crystal's tunnelling.", "An element's sites are numbered in the order in which the structure lists them.", "The heat capacity and the diffusivity too are the vibrations' alone.", "Wavevectors q are in the reciprocal axes of the conventional cell.", "The remaining notes are on the crystal's structure and ground state.", "In our tests on oxides, the gap in r²SCAN with a U missed measured ones by 0.5 eV on average, and was about as often too wide as too narrow.", "r²SCAN+U can choose the wrong magnetic order, or give one to a crystal that really has none."], "caution": "Some of these results are doubtful; see the notes after them.", "structure": {"cell": {"a": 3.532, "b": 3.942, "c": 12.936}, "sites": [["Sr", "4i", 0, 0, 0.3504], ["Fe", "2a", 0, 0, 0], ["O", "2d", 0.5, 0, 0.5], ["O", "4i", 0, 0, 0.1571]], "relaxed_in": "r²SCAN+U (U = 2.5 eV on Fe)", "starting_structure": "a calculated one from the Materials Project"}, "values": {"conductivity_W_per_m_K": 3.4, "conductivity_by_axis_W_per_m_K": {"a": 2.6, "b": 3.9, "c": 3.5}, "isotopically_pure_conductivity_W_per_m_K": 3.4, "conductivity_in_100_nm_grains_W_per_m_K": 2.7, "conductivity_by_axis_within_one_100_nm_grain_W_per_m_K": {"a": 2.3, "b": 3.1, "c": 2.6}, "frequency_below_which_heat_is_carried_in_100_nm_grains_cm-1": {"50%": 97, "90%": 274}, "percent_of_heat_by_the_lowest_three_branches_in_100_nm_grains": 63, "lattice_thermal_diffusivity_mm2_per_s": 1.3, "isochoric_heat_capacity_MJ_per_m3_K": 2.65, "heat_carriers": {"median_free_path_nm": 10, "median_speed_km_per_s": 3.2, "median_lifetime_ps": 2.8, "percent_of_heat_capacity_that_carries_half_the_heat": 1.2}, "frequency_below_which_heat_is_carried_cm-1": {"50%": 79, "90%": 237}, "percent_of_heat_by_frequency_cm-1": {"0 to 50": 29, "50 to 100": 33, "100 to 150": 18, "150 to 200": 7, "200 to 250": 4, "250 to 300": 3, "300 to 350": 1, "350 to 400": 2, "over 400": 4}, "percent_of_heat_by_branch": {"1": 15, "2": 33, "3": 23, "4": 4, "5": 7, "6": 2, "7 to 18": 17}, "modes_that_carry_the_most_heat": [{"branch": 2, "at": "q = (0, 0, 1/5)", "equivalent_wavevectors": 2, "frequency_cm-1": 21, "speed_km_per_s": 4.0, "lifetime_ps": 150, "percent_of_heat": 5.7}, {"branch": 2, "at": "q = (0, 1/13, 0)", "equivalent_wavevectors": 2, "frequency_cm-1": 27, "speed_km_per_s": 4.1, "lifetime_ps": 80, "percent_of_heat": 4.5}, {"branch": 3, "at": "q = (0, 1/13, 1/5)", "equivalent_wavevectors": 4, "frequency_cm-1": 56, "speed_km_per_s": 6.6, "lifetime_ps": 13, "percent_of_heat": 2.9}, {"branch": 3, "at": "q = (1/15, 1/13, 1/5)", "equivalent_wavevectors": 8, "frequency_cm-1": 62, "speed_km_per_s": 6.0, "lifetime_ps": 5.2, "percent_of_heat": 1.7}, {"branch": 3, "at": "q = (0, 1/13, 0)", "equivalent_wavevectors": 2, "frequency_cm-1": 40, "speed_km_per_s": 6.1, "lifetime_ps": 14, "percent_of_heat": 1.7}, {"branch": 3, "at": "q = (1/15, 0, 1/5)", "equivalent_wavevectors": 4, "frequency_cm-1": 44, "speed_km_per_s": 5.5, "lifetime_ps": 9.9, "percent_of_heat": 1.5}, {"branch": 3, "at": "q = (0, 0, 1/5)", "equivalent_wavevectors": 2, "frequency_cm-1": 33, "speed_km_per_s": 6.3, "lifetime_ps": 16, "percent_of_heat": 1.5}, {"branch": 3, "at": "q = (1/15, 0, 0)", "equivalent_wavevectors": 2, "frequency_cm-1": 33, "speed_km_per_s": 5.2, "lifetime_ps": 16, "percent_of_heat": 1.4}], "heat_capacity_weighted_anharmonic_linewidth_percent_of_frequency": 6.3, "cubic_forces_at_classical_thermal_displacements_percent_of_harmonic": 23, "four_phonon_percent_of_heat_carrying_phonons_scattering": 12, "tunnelling_percent_of_conductivity": 12}, "ground_state": {"method": "r²SCAN+U", "program": "dft", "energy_above_hull_meV_per_atom": 6, "magnetic_order": "antiferromagnetic"}, "notes_on_the_results": {"notes": ["The forces are those of the antiferromagnetic state that was calculated, at 0 K. Its spins or orbitals then have less symmetry than the crystal, so the fit averages the force constants over their domains, and misses the harmonic forces by 0.7%. Heat that the spins carry is left out, and so is their scattering of phonons. That scattering would lower the lattice's part, above all where the spins are disordered. In our test at 300 K, MnF₂, MnO and MnTe, and NiO and Fe₂O₃ with a U, came out at 0.7 to 1.4 times their measured conductivities, but Cr₂O₃ at 3.4 times.", "The conductivity would be 13% higher without four-phonon scattering, and unchanged in the relaxation-time approximation.", "Our own correction for the longest sound waves, which phono3py's mesh samples poorly, gives 10% of the conductivity.", "Tunnelling isn't calculated again for the mean values without four-phonon scattering, with one isotope of each element and in grains, but is held at 0.42 W/(m K).", "By the fitted force constants, the lowest optical mode at Γ is 117 cm⁻¹, moving the atoms mostly along a, with 96% of its kinetic energy on Sr; and the lowest mode of the waves that double the cell, at the zone-boundary point q = (0, 0, 1), is 65 cm⁻¹, moving the atoms mostly along a, with 57% of its kinetic energy on Sr, 25% on Fe and 18% on O (15% on O1).", "At 600 K its phonons are strongly damped. Heat then also shifts their frequencies, which is left out, and can change the value by a third or more.", "A separate calculation of its harmonic spectrum, by frozen waves, found no imaginary mode at its own wavevectors.", "The remaining notes are on the crystal's structure and ground state.", "The lowest calculated mixture of competing phases rests on the fitted energy of Fe, with which that metal's compounds are usually off by 0.1 eV for each of its atoms, and seldom by over 0.3. Alloys and other metal-rich compounds of Fe are left out in r²SCAN+U, and one of them might lower the mixture."]}, "run_times": {"this_property": ["Drawing of randomly displaced supercells: 1 s on 4 vCPUs (Intel Xeon).", "r²SCAN+U single point, 80 runs (spin-polarised): from 13 s (36 atoms, 2×2×2 k-mesh) to 73 s (60 atoms, 16 k-points) on 16 vCPUs (AMD EPYC), summing to 42 min.", "PBEsol+U single point, 4 runs (12 atoms, spin-polarised): from 5 s (36 k-points, light settings) to 8 s (60 k-points) on 4 vCPUs (AMD EPYC), summing to 26 s.", "PBEsol+U single point (12 atoms, 240 k-points, spin-polarised): 8 s on 16 vCPUs (AMD EPYC).", "PBEsol+U search for the lowest filling of the orbitals, 2 runs (12 atoms, 20 k-points, spin-polarised, light settings): 4 s each on 4 vCPUs (AMD EPYC).", "PBEsol+U relaxation (12 atoms, 60 k-points, spin-polarised, 6 steps): 8 s on 16 vCPUs (AMD EPYC).", "PBEsol+U single point with band energies, 2 runs (12 atoms, 240 k-points, spin-polarised): 9 s (bands at 35 k-points) and 14 s (bands at 95 k-points) on 16 vCPUs (AMD EPYC).", "PBEsol+U DFPT permittivity and Born charges with their ground state (12 atoms, 90 k-points, 144-point k-mesh for the field's response in a reduced basis, 1,080-point k-mesh for the sum of the electric susceptibility, spin-polarised): 2.9 min on 16 vCPUs (AMD EPYC).", "phono3py and FourPhonon, phonon Boltzmann transport with three-phonon scattering and randomly sampled four-phonon processes, after a fit of force constants to given forces (6 atoms, 1,950 three-phonon q-points): 3.3 min on 16 vCPUs (Intel Xeon).", "Together these used 13 vCPU-hours."]}}